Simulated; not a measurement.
{"formula": "Y5Zn4Al", "space_group": "P4/mmm", "property": "surface energy and work function", "of": {"face": "(1 0 0)", "terminations": ["5 Y, with Zn4Al at 1.78 Å beneath it as cut", "Zn4Al, with 5 Y at 1.78 Å beneath it as cut"]}, "method": {"name": "r²SCAN on a slab", "program": "dft", "known_error": "In our r²SCAN tests, work functions were 0.2 eV too low on average and up to 0.7 (37 faces of 16 crystals), and five elements' mean surface energies within 21% of measurement; compounds' are untested."}, "notes": ["The surface stress is rough: in our test on one face of a metal, it went from 0.8 to 1.9 N/m with the mesh and the thickness.", "The cut breaks 25.0 Y–Zn (3.08 to 3.09 Å), 7.8 Y–Y (3.56 Å) and 6.2 Y–Al (3.13 Å) bonds per nm², for the two new faces together.", "The slab's two sides differ, so its energy and stress are their means, and any pair of numbers is in the order of the terminations.", "The slab is bare and stoichiometric. A learned potential (PET-OMat) chose its cut and starting positions, from which r²SCAN relaxed it, with its middle held. A reconstruction may have been missed, and no other thickness was tried."], "structure": {"cell": {"a": 3.565, "c": 17.959}, "sites": [["Y", "1a", 0, 0, 0], ["Y", "2g", 0, 0, 0.1985], ["Y", "2g", 0, 0, 0.3963], ["Zn", "2h", 0.5, 0.5, 0.0998], ["Zn", "2h", 0.5, 0.5, 0.2973], ["Al", "1d", 0.5, 0.5, 0.5]], "relaxed_in": "r²SCAN", "starting_structure": "a calculated one from the Alexandria database", "slab": {"atoms": 30, "thickness_A": 10.7, "surface_cell": {"a": 3.56, "b": 17.96, "gamma": 90.0}}}, "values": {"mean_surface_energy_J_per_m2": 1.41, "work_function_eV": [3.11, 4.17], "mean_tensile_surface_stress_averaged_over_directions_N_per_m": 0.9, "outer_atoms_move_out_from_slab_middle_A": [{"Y": -0.1}, {"Zn": -0.04, "Al": -0.24}]}, "ground_state": {"method": "r²SCAN", "program": "dft", "energy_above_hull_meV_per_atom": 2, "magnetic_order": "none"}, "run_times": {"this_property": ["The learned potential PET-OMat, first guess at the structure, which DFT may not use (10 atoms): 7 s on 4 vCPUs (Intel Xeon).", "The learned potential PET-OMat, screening and relaxations of candidate slabs, 3 runs (at most 112 atoms): from 23 s (1 face) to 5.4 min (15 faces) on 16 vCPUs (AMD EPYC), summing to 6.2 min.", "r²SCAN relaxation in a fixed cell, 4 runs (cell with vacuum): from 8 s (10 atoms, 121 k-points, 3 steps) to 89 s (30 atoms, 33 k-points, 5 steps) on 16 vCPUs (Intel Xeon), summing to 3.0 min.", "r²SCAN single point, 5 runs: from 12 s (10 atoms, 1,024 k-points) to 61 s (50 atoms, 44 k-points, cell with vacuum) on 16 vCPUs, summing to 3.0 min.", "r²SCAN single point, 2 runs (10 atoms, 256 k-points, cell with vacuum): 44 to 52 s each on 4 vCPUs (Intel Xeon).", "Together these used 3.4 vCPU-hours.", "These runs were for 4 cuts of its faces together."]}}